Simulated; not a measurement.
{"formula": "Sr2VS4", "space_group": "P2_1/m", "property": "altermagnetism and spin splitting", "method": {"name": "r²SCAN+rVV10", "program": "dft", "known_error": "Its classing of a given order agreed with a second analysis for all 137 antiferromagnets in our tests, so it is as sure as the calculated order and structure."}, "notes": ["These values belong to the calculated collinear order, which may well not be the real one, and another order would have others.", "In the calculated order, spins are opposed in half of the V–V pairs at 5.20 Å and in half at 5.97 Å. The real crystal's pattern can be another.", "The remaining notes are on the crystal's structure and ground state.", "Without a U, the gap in r²SCAN+rVV10 of a compound with moments on an open d shell can be several times too narrow.", "r²SCAN+rVV10 can choose the wrong magnetic order, or give one to a crystal that really has none."], "caution": "The crystal's structure or ground state is in some doubt; see the notes after the results.", "structure": {"cell": {"a": 6.691, "b": 6.59, "c": 8.238, "beta": 108.25}, "sites": [["Sr", "2e", 0.2157, 0.25, 0.0496], ["Sr", "2e", 0.2687, 0.25, 0.5687], ["V", "2e", 0.7677, 0.25, 0.1981], ["S", "2e", 0.5789, 0.25, 0.3739], ["S", "2e", 0.6027, 0.25, 0.923], ["S", "4f", 0.0037, 0.0013, 0.7387]], "relaxed_in": "r²SCAN+rVV10", "starting_structure": "a calculated one from the Alexandria database"}, "values": {"is_altermagnet": false, "largest_spin_moment_within_a_sphere_μB": 0.84}, "ground_state": {"method": "r²SCAN+rVV10", "program": "dft", "energy_above_hull_meV_per_atom": 51, "magnetic_order": "antiferromagnetic"}, "notes_on_the_results": {"notes": ["It isn't an altermagnet, since a translation takes one spin's atoms to the other's, which makes the two spins' bands the same at every k-point. None of the orders that were searched is one.", "The remaining notes are on the crystal's structure and ground state.", "In its magnetic order, a distortion strains the crystal by up to 0.5% and shifts atoms by up to 0.04 Å, which is averaged out in the structure that is given."]}}